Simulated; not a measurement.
{"formula": "KPdF3", "space_group": "Pm-3m", "property": "refractive index and optical absorption", "method": {"name": "r²SCAN by independent particles, moved to HSE06's gap, without excitons, local fields, phonons or spin–orbit coupling", "program": "dft", "known_error": "We have no test on magnets, and in our tests on 54 other crystals with direct gaps over 1.2 eV, it missed the refractive index measured below the gap by 3% on average."}, "notes": ["In a magnet one shift for all transitions is crude, and those within an ion's own shell, which colour many such crystals, are missing.", "The onsets share the error of HSE06's gap. In our one test on a magnet of a 4d or 5d metal HSE06's gap was about 2 eV wider than the measured one, and in 44 magnetic insulators of 3d metals it missed by 0.7 eV on average.", "The remaining notes are on the crystal's structure and ground state.", "A real form can lie above another if it is made at high pressure or temperature. DFT can also misrank two forms, as r²SCAN puts rutile above anatase, and hcp Co above bcc.", "r²SCAN can choose the wrong magnetic order, or give one to a crystal that really has none."], "caution": "The crystal's structure or ground state is in some doubt; see the notes after the results.", "values": {"refractive_index_at_long_wavelengths": 1.86, "electronic_permittivity": 3.47, "refractive_index_at_589_nm": 1.98, "abbe_number": 9.4, "onset_of_direct_absorption_at_1_per_μm_eV": 4.04, "onset_above_band_gap_eV": 0.44, "onset_of_direct_absorption_at_10_per_μm_eV": 4.04, "direct_absorption_at_589_nm_per_μm": 0, "efficiency_of_an_ideal_solar_cell_0.5_μm_thick_by_direct_absorption_percent": 0.0}, "structure": {"cell": {"a": 4.265}, "sites": [["K", "1a", 0, 0, 0], ["Pd", "1b", 0.5, 0.5, 0.5], ["F", "3c", 0, 0.5, 0.5]], "relaxed_in": "r²SCAN", "starting_structure": "a calculated one from the Materials Project"}, "ground_state": {"method": "r²SCAN", "program": "dft", "energy_above_hull_meV_per_atom": 7, "magnetic_order": "antiferromagnetic"}, "notes_on_the_results": {"notes": ["Every transition is moved up by 1.86 eV, which makes the least direct gap 4.04 eV, as in HSE06. The band gap in HSE06 is 3.60 eV, and without phonons nothing is absorbed between the two.", "The transition across r²SCAN's least direct gap is forbidden or nearly so: its Kane energy 2|p|²/m is under 0.01 eV. No transition at that point up to 3.0 eV higher has a mean Kane energy of 1 eV. But absorption is strong just above that gap, so the transition across the least direct gap doesn't describe the edge.", "Up to 11 eV, the mean ε₂, smoothed, has peaks of 16 at 4.1 eV, 0.56 at 7.3 eV and 1.3 at 8.6 eV.", "The remaining notes are on the crystal's structure and ground state.", "The crystal lies 7 meV per atom above another structure of this formula, one from our own calculations in space group Pnma.", "Without a U, the gap in r²SCAN of a compound with moments on an open d shell can be several times too narrow."]}, "run_times": {"this_property": ["HSE06 single point with band energies (10 atoms, 4×4×4 k-mesh, bands at 1 k-point, spin-polarised): 28 s on 16 vCPUs (AMD EPYC).", "r²SCAN single point with independent-particle optics, 2 runs (10 atoms, 6×6×6 k-mesh, spin-polarised): 19 s (1 k-point for the optics, 26 empty bands) and 1.7 min (43 empty bands) on 4 vCPUs (AMD EPYC).", "Together these used 15 vCPU-minutes."]}}